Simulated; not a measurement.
{"property": "hyperfine couplings of a paramagnetic defect, as ESR and ENDOR would see them", "host": "monoclinic HfO₂", "formula": "HfO2", "defect": "C on a site of O next to N on a site of O", "symbol": "C_O–N_O", "charge": 2, "spin_S": "1/2", "lies_on": "site 2 of O's 2 kinds (3 Hf at a mean 2.08 Å in the crystal) and site 2 of O's 2 kinds (3 Hf at a mean 2.08 Å in the crystal)", "method": "Every coupling is calculated by DFT, and not measured, in the plane-wave PAW program VASP 6.6.1 (a patched build), with the tensors as in Szász, Hornos, Marsman and Gali (Phys. Rev. B 88, 075202). Each is under its method's name: the screened hybrid HSE06; DD-PBE0, an unscreened hybrid with a share of 1/ε∞ = 0.22 of exact exchange (with ε∞ from r²SCAN in our DFT code); the meta-GGA r²SCAN; or the GGA PBEsol. With less exact exchange a trapped carrier tends to spread further. The cell has 144 sites, on r²SCAN's lattice from our DFT code, with the Γ point alone, a cutoff of 400 eV and the PAW files C, Hf_sv, N and O. The starting structure and the spin came from an earlier search over sites, shapes and spins, in r²SCAN and HSE06 in our DFT code. HSE06 relaxed it at that spin, aiming at forces under 0.05 eV/Å. Each method was then made self-consistent at that one structure and spin, from HSE06's orbitals. The contact term includes VASP's perturbative term for the core's polarisation at C, N and O, which VASP finds with a GGA's potential in every method. It leaves out the frozen core's polarisation at Hf. No quadrupole coupling is given for Hf, as the field gradient there depends too much on the PAW file or on spin–orbit coupling. The calculation is scalar-relativistic, with no spin–orbit coupling, and so has no g shift and no orbital term. It has no vibrations either. Nuclear spins, moments and abundances are from EasySpin's table, after Stone (IAEA INDC(NDS)-0658 and 0650).", "lab_check": "Couplings of a host's own d metal, or of a guest like it, with spin in its d shell are hardly checked, and may be as poor as those of other transition metals. For transition-metal guests' own nuclei, the method missed its check against 28 measured couplings: HSE06's median error in a coupling's size was 39%, with 8 within 30%. DD-PBE0's was 39%, r²SCAN's 51% and PBEsol's 48%. Even the 16 d³ and d⁵ ions of V to Fe, which have little orbital moment, were all too small in size in HSE06, by 30 to 57%. The 5 d⁷ and d⁸ ions of Co, Ni and Cu, whose orbital term is left out, were all too large, by 15 to 216%. For nuclei other than transition-metal guests' own, the method passed its check against 73 measured couplings of 45 centres: HSE06's median error in a coupling's size was 7%, with 65 within 30%. DD-PBE0's was 7%, r²SCAN's 10% and PBEsol's 19%. HSE06's median error in 16 measured quadrupole couplings' sizes was 8%, and 58 of 71 centres had the point group of their source's model. Signs weren't checked, and many of the measured values were read from abstracts or from others' tables. Another 8 measured centres have no finished calculation.", "known_error": "In tests in HSE06 on a few centres, the largest coupling of the atom with the most spin changed by up to 7% in a cell twice as large (5 centres, in SiC, AlN, Si₃N₄ and HfO₂), by up to 3% with a higher cutoff and finer grids (9 centres), and by under 1% when relaxed further (10). In the first two of those tests, weaker couplings changed by up to 11% and 6%. All of those were at the Γ point. For five more centres in smaller cells of InGaZnO₄, In₂O₃ and ZnO, three of them at a mean-value point, the higher cutoff and finer grids changed none by over 4%. In narrower gaps the spin reaches further, and the errors are larger: for Se⁺ in Si, in PBEsol, 512 sites on a mesh changed the nearest Si's coupling by about 20%, and a weaker one by over a factor of two. Each PAW file was tested on a few small radicals or free ions, against all-electron X2C in PySCF in the same functional, with the coupling's operator by our own code. Each isotope below has VASP's error in a for the worst test with s-like spin, and for the worst with pure p or d spin, whose a comes from polarisation alone, where there was such a test. Those errors are percentages of the all-electron HSE06 value, and a positive one lies on the side away from zero. With p or d spin, much of r²SCAN's and PBEsol's difference from HSE06 in a is this error in the core's treatment, so b and the atoms' spins compare the functionals more fairly. The field gradients weren't tested in that way. Quadrupole couplings of B, Zn, Ga, Ge and In may be somewhat off. Searching 61 defects again, with three times the random moves, found a lower state at 7 of their 183 stable charges (4%).", "definitions": "Couplings are for H = S·A·I, with the state's whole spin S, and include the sign of the isotope's magnetic moment. The isotropic part a is the contact term. The axial part b is half of the dipolar principal value of largest size, so an axial tensor has a + 2b along its axis and a − b across it. At g = 2, 28.0 MHz splits a line by 1 mT. Vzz is the electric field gradient's principal value of largest size, and η is |Vxx − Vyy|/|Vzz|. In the methods other than HSE06, b and Vzz are from the principal values whose axes lie nearest to HSE06's. An atom's spin is the net spin, in electrons, of all the space that is nearer to it than to any other atom, so a vacancy's is shared among its neighbours. The parts by angular momentum are those within its PAW sphere, which misses much of a diffuse orbital and can take in some of a neighbour's. Places are in Å from the defect's middle. They and the axes are in the Cartesian frame of the primitive cell below. A small v is a vacancy.", "notes": ["Spin lies in the d shell of Hf. Except in high-spin d⁵ and octahedral d³, the missing orbital term can change its couplings by up to a factor of three, or even their sign."], "structure_in_HSE06": {"in_words": "One C lies between the sites, with 1 N at 1.24 Å, 2 Hf at 2.27 to 2.38 Å and 4 O at 2.53 to 2.68 Å. One N lies 0.80 Å from a 3-fold site of O, with 1 C at 1.24 Å, 3 Hf at 2.25 to 2.63 Å and 4 O at 2.61 to 2.78 Å. A 3-fold site of O is empty, 1.03 Å from the C and 2.20 Å from the N. Those two atoms are 1.24 Å apart.", "atoms_as_element_x_y_z_spin": ["C 0.15 0.11 -0.06 0.42", "N 0.27 -1.08 0.23 0.22", "Hf 1.45 2.09 0.11 0.05", "Hf -1.20 1.67 -2.16 0.00", "Hf -1.90 -0.61 0.59 0.15", "Hf 1.36 -3.17 0.02 0.02", "O -2.62 0.53 -1.05 0.02", "O 0.53 2.64 -1.70 0.00", "O 2.01 0.63 1.56 0.01", "O 2.48 0.51 -1.12 0.02", "O 0.62 -2.57 -1.88 0.00", "O -0.88 0.10 2.36 0.02", "Hf 0.90 -0.88 2.78 0.00", "O 2.27 -2.08 1.70 0.01", "O 0.01 0.12 -2.74 0.00", "O 0.10 3.43 0.84 0.00", "O -2.21 3.15 -0.88 0.00", "O -2.31 -2.03 -0.87 0.01"]}, "spin_on_all_atoms_by_element": {"HSE06": {"C": 0.41, "Hf": 0.23, "N": 0.22, "O": 0.14}, "DD-PBE0": {"C": 0.41, "Hf": 0.23, "N": 0.22, "O": 0.14}, "r²SCAN": {"C": 0.41, "Hf": 0.23, "N": 0.21, "O": 0.15}, "PBEsol": {"C": 0.38, "Hf": 0.25, "N": 0.2, "O": 0.17}}, "isotopes": {"¹³C": {"I": "1/2", "γ/2π_MHz/T": 10.708, "natural_abundance_percent": 1.07, "tests_on_radicals": {"with s-like spin": {"all_electron_a_in_HSE06_MHz": 288, "VASP's_error_percent": {"HSE06": 1, "r²SCAN": 9, "PBEsol": 5}}, "with pure p spin": {"all_electron_a_in_HSE06_MHz": 83.2, "VASP's_error_percent": {"HSE06": 5, "r²SCAN": 40, "PBEsol": 19}}, "VASP's_error_in_b_in_HSE06_percent": 3}}, "¹⁴N": {"I": "1", "γ/2π_MHz/T": 3.078, "Q_barn": 0.02044, "natural_abundance_percent": 99.632, "tests_on_radicals": {"with s-like spin": {"all_electron_a_in_HSE06_MHz": 127, "VASP's_error_percent": {"HSE06": 2, "r²SCAN": 13, "PBEsol": 5}}, "with pure p spin": {"all_electron_a_in_HSE06_MHz": 26.2, "VASP's_error_percent": {"HSE06": 6, "r²SCAN": 67, "PBEsol": 22}}, "VASP's_error_in_b_in_HSE06_percent": 3}}, "¹⁷⁷Hf": {"I": "7/2", "γ/2π_MHz/T": 1.728, "Q_barn": 3.37, "natural_abundance_percent": 18.6, "tests_on_radicals": {"with pure d spin": "none", "with s-like spin": {"all_electron_a_in_HSE06_MHz": 511, "VASP's_error_percent": {"HSE06": 10, "r²SCAN": 10, "PBEsol": 12}}, "VASP's_error_in_b_in_HSE06_percent": -7}}, "¹⁷O": {"I": "5/2", "γ/2π_MHz/T": -5.774, "Q_barn": -0.0256, "natural_abundance_percent": 0.038, "tests_on_radicals": {"with s-like spin": {"all_electron_a_in_HSE06_MHz": -275, "VASP's_error_percent": {"HSE06": 3, "r²SCAN": 15, "PBEsol": 6}}, "with pure p spin": {"all_electron_a_in_HSE06_MHz": -58.8, "VASP's_error_percent": {"HSE06": 5, "r²SCAN": 69, "PBEsol": 19}}, "VASP's_error_in_b_in_HSE06_percent": 2}}}, "about_the_shells": "No symmetry was imposed on the runs. The approximate point group has those of the crystal's operations that keep the nearby atoms within 0.07 Å (0.2 Å in a flexible network, if its bonds match), and the main spins and their couplings within 15%, in HSE06 or on a mesh if one was run. Spins and tensors are averaged over it, since the supercell and its k-point often have less symmetry than the defect. Where they split like nuclei by more than that, the group found is too low. A shell is the nuclei of one element that lie about as far from the defect's middle and whose principal values match within about 5% of the largest, by symmetry or by chance. Its values are their mean, and its place, neighbours and axis are those of one of them. Only the defect's own atoms, those with the most spin and the most strongly coupled are given, and none that lies nearly as close to the defect's image in the next cell. The values are for one frozen structure, whose spin can be gathered on fewer atoms than ESR finds. A real centre that hops or tunnels between like distortions shows their average, and one on another of the host's sites may differ.", "approximate_point_group": "C1", "shells": [{"nucleus": "¹³C", "count": 1, "role": "the defect's own and the one with the most spin in HSE06", "place_Å": "0.15 0.11 -0.06", "neighbours": "1 N at 1.24 Å and 2 Hf at 2.27 to 2.38 Å", "spin_on_each_atom": {"HSE06": 0.415, "DD-PBE0": 0.413, "r²SCAN": 0.405, "PBEsol": 0.38}, "spin_in_its_sphere_in_HSE06": {"s": 0.009, "p": 0.2}, "isotropic_a_MHz": {"HSE06": 19.2, "DD-PBE0": 18.8, "r²SCAN": 43.3, "PBEsol": 22.4}, "core's_part_of_a_in_HSE06_MHz": -45.0, "axial_b_MHz": {"HSE06": 40.5, "DD-PBE0": 40.2, "r²SCAN": 42.0, "PBEsol": 35.9}, "principal_values_in_HSE06_MHz": [100, -21.8, -20.6], "axis_of_b_in_HSE06": "0.96 0.16 -0.22"}, {"nucleus": "¹⁴N", "count": 1, "role": "the defect's own", "place_Å": "0.27 -1.08 0.23", "from_the_nearest_atom_with_the_most_spin_Å": 1.24, "neighbours": "1 C at 1.24 Å and 3 Hf at 2.25 to 2.63 Å", "spin_on_each_atom": {"HSE06": 0.217, "DD-PBE0": 0.216, "r²SCAN": 0.212, "PBEsol": 0.202}, "spin_in_its_sphere_in_HSE06": {"s": 0.002, "p": 0.115}, "isotropic_a_MHz": {"HSE06": 0.54, "DD-PBE0": 0.27, "r²SCAN": 5.59, "PBEsol": -1.14}, "core's_part_of_a_in_HSE06_MHz": -9.59, "axial_b_MHz": {"HSE06": 10.9, "DD-PBE0": 10.8, "r²SCAN": 10.3, "PBEsol": 9.6}, "principal_values_in_HSE06_MHz": [22.3, -11.2, -9.46], "axis_of_b_in_HSE06": "1.00 -0.02 -0.01", "quadrupole_coupling_eQVzz/h_MHz": {"HSE06": 2.17, "DD-PBE0": 2.15, "r²SCAN": 2.11, "PBEsol": 2.01}, "η_in_HSE06": 0.68}, {"nucleus": "¹⁷⁷Hf", "count": 1, "place_Å": "1.45 2.09 0.11", "from_the_nearest_atom_with_the_most_spin_Å": 2.38, "neighbours": "6 O at 2.03 to 2.25 Å and 1 C at 2.38 Å", "spin_on_each_atom": {"HSE06": 0.047, "DD-PBE0": 0.047, "r²SCAN": 0.047, "PBEsol": 0.051}, "spin_in_its_sphere_in_HSE06": {"s": 0.001, "p": 0.003, "d": 0.04}, "isotropic_a_MHz": {"HSE06": 45.6, "DD-PBE0": 45.5, "r²SCAN": 39.5, "PBEsol": 41.7}, "axial_b_MHz": {"HSE06": 5.0, "DD-PBE0": 5.03, "r²SCAN": 4.52, "PBEsol": 4.88}, "principal_values_in_HSE06_MHz": [55.6, 40.8, 40.4], "axis_of_b_in_HSE06": "0.59 0.76 0.26"}, {"nucleus": "¹⁷⁷Hf", "count": 1, "place_Å": "-1.90 -0.61 0.59", "from_the_nearest_atom_with_the_most_spin_Å": 2.27, "neighbours": "5 O at 2.05 to 2.15 Å, 1 N at 2.25 Å and 1 C at 2.27 Å", "spin_on_each_atom": {"HSE06": 0.145, "DD-PBE0": 0.145, "r²SCAN": 0.144, "PBEsol": 0.144}, "spin_in_its_sphere_in_HSE06": {"p": 0.008, "d": 0.121}, "isotropic_a_MHz": {"HSE06": -17.6, "DD-PBE0": -16.4, "r²SCAN": -14.5}, "axial_b_MHz": {"HSE06": 15.4, "DD-PBE0": 15.5, "r²SCAN": 14.6, "PBEsol": 14.8}, "principal_values_in_HSE06_MHz": [-37.5, -28.7, 13.2], "axis_of_b_in_HSE06": "0.07 0.94 -0.33"}, {"nucleus": "¹⁷O", "count": 1, "place_Å": "2.48 0.51 -1.12", "from_the_nearest_atom_with_the_most_spin_Å": 2.59, "neighbours": "4 Hf at 2.12 to 2.25 Å", "spin_on_each_atom": {"HSE06": 0.022, "DD-PBE0": 0.022, "r²SCAN": 0.023, "PBEsol": 0.024}, "spin_in_its_sphere_in_HSE06": {"s": 0.001, "p": 0.012}, "isotropic_a_MHz": {"HSE06": -12.9, "DD-PBE0": -12.8, "r²SCAN": -14.7, "PBEsol": -11.7}, "core's_part_of_a_in_HSE06_MHz": 1.88, "axial_b_MHz": {"HSE06": -2.83, "DD-PBE0": -2.84, "r²SCAN": -3.08, "PBEsol": -2.92}, "principal_values_in_HSE06_MHz": [-18.6, -10.1, -10.1], "axis_of_b_in_HSE06": "0.94 0.19 -0.28", "quadrupole_coupling_eQVzz/h_MHz": {"HSE06": -0.93, "DD-PBE0": -0.93, "r²SCAN": -0.89, "PBEsol": -0.88}, "η_in_HSE06": 0.12}, {"nucleus": "¹⁷O", "count": 1, "place_Å": "-2.70 -2.11 1.77", "from_the_nearest_atom_with_the_most_spin_Å": 4.05, "neighbours": "4 Hf at 2.07 to 2.31 Å", "spin_on_each_atom": {"HSE06": 0.017, "DD-PBE0": 0.018, "r²SCAN": 0.019, "PBEsol": 0.02}, "spin_in_its_sphere_in_HSE06": {"s": 0.001, "p": 0.01}, "isotropic_a_MHz": {"HSE06": -6.86, "DD-PBE0": -6.76, "r²SCAN": -8.18, "PBEsol": -6.0}, "core's_part_of_a_in_HSE06_MHz": 1.7, "axial_b_MHz": {"HSE06": -2.43, "DD-PBE0": -2.46, "r²SCAN": -2.58, "PBEsol": -2.68}, "principal_values_in_HSE06_MHz": [-11.7, -4.47, -4.38], "axis_of_b_in_HSE06": "-0.21 0.82 -0.54", "quadrupole_coupling_eQVzz/h_MHz": {"HSE06": 0.81, "DD-PBE0": 0.8, "r²SCAN": 0.8, "PBEsol": 0.72}, "η_in_HSE06": 0.39}, {"nucleus": "¹⁷⁷Hf", "count": 1, "place_Å": "1.36 -3.17 0.02", "from_the_nearest_atom_with_the_most_spin_Å": 3.5, "neighbours": "6 O at 2.03 to 2.21 Å and 1 N at 2.37 Å", "spin_on_each_atom": {"HSE06": 0.018, "DD-PBE0": 0.018, "r²SCAN": 0.02, "PBEsol": 0.023}, "spin_in_its_sphere_in_HSE06": {"p": 0.001, "d": 0.015}, "isotropic_a_MHz": {"HSE06": 6.99, "DD-PBE0": 6.94, "r²SCAN": 4.56, "PBEsol": 5.53}, "axial_b_MHz": {"HSE06": 1.53, "DD-PBE0": 1.55, "r²SCAN": 1.42, "PBEsol": 1.59}, "principal_values_in_HSE06_MHz": [10.0, 5.64, 5.29], "axis_of_b_in_HSE06": "-0.26 0.96 -0.07"}, {"nucleus": "¹⁷O", "count": 1, "place_Å": "2.27 -2.08 1.70", "from_the_nearest_atom_with_the_most_spin_Å": 3.52, "neighbours": "4 Hf at 2.11 to 2.32 Å", "spin_on_each_atom": {"HSE06": 0.011, "DD-PBE0": 0.011, "r²SCAN": 0.012, "PBEsol": 0.013}, "spin_in_its_sphere_in_HSE06": {"s": 0.001, "p": 0.007}, "isotropic_a_MHz": {"HSE06": -6.21, "DD-PBE0": -6.19, "r²SCAN": -6.87, "PBEsol": -6.06}, "core's_part_of_a_in_HSE06_MHz": 1.12, "axial_b_MHz": {"HSE06": -1.67, "DD-PBE0": -1.68, "r²SCAN": -1.81, "PBEsol": -1.82}, "principal_values_in_HSE06_MHz": [-9.55, -4.55, -4.52], "axis_of_b_in_HSE06": "-0.57 0.62 -0.54", "quadrupole_coupling_eQVzz/h_MHz": {"HSE06": -0.6, "DD-PBE0": -0.62, "r²SCAN": -0.71, "PBEsol": -0.62}, "η_in_HSE06": 0.48}], "agreement_between_methods": {"about": "Each is against HSE06. The overlap is 1 − Σ|s − s′|/Σ(|s| + |s′|) over all atoms, and is 1 where their spins are the same. The counts and the mean are over the shells above that have a principal value of 5 MHz or more in HSE06, and the mean is of the changes' sizes, in the principal value whose axis lies nearest to that of HSE06's largest. DD-PBE0 has nearly HSE06's share of exact exchange in this host, so their agreement is little test.", "DD-PBE0": {"overlap_of_the_atoms'_spins": 1.0, "shells_with_the_same_sign_of_a": "8 of 8", "same_strongest_shell": true, "mean_change_in_the_largest_principal_value_percent": 1}, "r²SCAN": {"overlap_of_the_atoms'_spins": 0.98, "shells_with_the_same_sign_of_a": "8 of 8", "same_strongest_shell": true, "mean_change_in_the_largest_principal_value_percent": 16}, "PBEsol": {"overlap_of_the_atoms'_spins": 0.95, "shells_with_the_same_sign_of_a": "7 of 8", "same_strongest_shell": true, "mean_change_in_the_largest_principal_value_percent": 10}}, "host_crystal": {"space_group": "P2_1/c", "primitive_cell_Å": ["5.1136 0.0000 -0.0068", "0.0000 5.1816 0.0000", "-0.8647 0.0000 5.2237"], "supercell_matrix": [[-1, 2, -1], [1, 2, 1], [2, -1, -1]], "nearest_image_Å": 12.4}, "run_times": ["a rough start in PBEsol or PBEsol+U, an HSE06 relaxation, and the couplings in HSE06 and then in the three other methods, in VASP (144 atoms): 7,776 s on 16 vCPUs (AMD EPYC)."]}